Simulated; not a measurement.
{"formula": "Rb2SnTeS2", "space_group": "C2/m", "property": "Mössbauer parameters", "of": {"nucleus": "119Sn"}, "method": {"name": "r²SCAN+rVV10", "program": "dft", "known_error": "In our tests its isomer shifts missed 27 measured ones by 0.12 mm/s on average, and its splittings were typically a quarter off, and too large for tin(II)."}, "notes": ["The parameters are for atoms at rest. Velocities are for the γ ray of 23.87 keV. The splitting has the sign of eQVzz, for the excited level's tabulated quadrupole moment Q of −132 mb (Stone, IAEA, INDC(NDS)-0833, 2021).", "The isomer shift is against CaSnO₃ or SnO₂, from the density at the nucleus by a straight line that is fitted to the measured shifts of 27 sites. How well it ranks similar crystals hasn't been tested.", "Spin–orbit coupling is left out, which can move the gradients at and beside Sn and Te. In our tests it moved some heavy elements' by next to nothing, and Bi's in Bi₂Se₃ by over half.", "The remaining notes are on the crystal's structure and ground state.", "The gap in r²SCAN+rVV10 is typically 20 to 30% too narrow, by our tests."], "structure": {"cell": {"a": 14.165, "b": 7.183, "c": 10.35, "beta": 126.28}, "sites": [["Rb", "4i", 0.0734, 0, 0.3634], ["Rb", "4i", 0.2732, 0, 0.1436], ["Sn", "4i", 0.377, 0, 0.8097], ["Te", "4i", 0.3973, 0, 0.5682], ["S", "4g", 0, 0.2453, 0], ["S", "4i", 0.1963, 0, 0.7701]], "relaxed_in": "r²SCAN+rVV10", "starting_structure": "a calculated one from the Open Quantum Materials Database"}, "values": {"sites": {"Sn": {"isomer_shift_mm_per_s": 1.46, "quadrupole_splitting_mm_per_s": 1.3, "Vzz_1e21_V_per_m2": -14.3, "asymmetry": 0.76, "Vzz_axis": "at 26° to its shortest bond (to S)"}}}, "ground_state": {"method": "r²SCAN+rVV10", "program": "dft", "energy_above_hull_meV_per_atom": 5, "magnetic_order": "none"}, "notes_on_the_results": {"notes": ["By Löwdin's projections, Sn's valence shell holds 1.22 s and 2.09 p electrons, of which the p orbital along the axis of Vzz holds 0.75 electrons, and the two across it 0.67 each on average. These counts move charge from anions to cations, so they compare only between sites with like neighbours, and to about 0.03 electron. In our tests an imbalance of under 0.2 electron followed the gradient poorly. In a few test crystals an s electron was worth about +3.6 mm/s of shift, and a p electron −0.4.", "The remaining notes are on the crystal's structure and ground state.", "The crystal's relaxation began in space group P-1 with 12 atoms in the primitive cell, and ended within 0.03 Å of the higher symmetry of space group C2/m."]}, "run_times": {"this_property": ["r²SCAN+rVV10 single point with electric field gradients (12 atoms, 120 k-points): 23 s on 16 vCPUs (Intel Xeon).", "r²SCAN+rVV10 single point (12 atoms, 120 k-points): 12 s on 16 vCPUs (AMD EPYC).", "Together these used 9.3 vCPU-minutes."]}}